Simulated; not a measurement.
{"formula": "Ti2FeRhSb2", "space_group": "R3m", "property": "surface energy and work function", "of": {"face": "(0 0 0 1)", "terminations": ["Ti, with Rh at 0.89 Å beneath it as cut", "Sb, with Fe at 0.85 Å beneath it as cut"]}, "method": {"name": "r²SCAN on a slab", "program": "dft", "known_error": "In our r²SCAN tests on four faces of Fe and Ni, work functions were 0.25 to 1.0 eV too low, and Fe's mean surface energy matched measurement; other magnets' are untested."}, "notes": ["The slab was started in the crystal's magnetic order, and no other was tried at the face.", "The surface stress is rough: in our test on one face of a metal, it went from 0.8 to 1.9 N/m with the mesh and the thickness.", "The moments are sizes, for each element's outermost atoms, however deep those lie. Each is within a sphere whose radius is about 0.4 of its atom's shortest bond, so a change in that bond at the face changes the value by that alone.", "The cut breaks 19.1 Ti–Sb (3.02 Å), 6.4 Rh–Sb (2.65 Å) and 6.4 Ti–Fe (2.61 Å) bonds per nm², for the two new faces together.", "The slab's two sides differ, so its energy and stress are their means, and any pair of numbers is in the order of the terminations.", "The slab is bare and stoichiometric. A learned potential (PET-OMat) chose its cut and starting positions, from which r²SCAN relaxed it, with its middle held. A reconstruction may have been missed, and no other thickness was tried.", "The values leave out spin–orbit coupling.", "The remaining notes are on the crystal's structure and ground state.", "r²SCAN puts the magnetic metals Cr, Fe and Co too low in energy beside many of their compounds, so one that has been made can seem unstable, most of all where that element is among its competing phases.", "r²SCAN can give a metal moments that are too large, or that the real one lacks, and can choose the wrong order."], "values": {"mean_surface_energy_J_per_m2": 1.57, "work_function_eV": [3.56, 4.96], "mean_tensile_surface_stress_averaged_over_directions_N_per_m": 0.1, "outer_atoms_move_out_from_slab_middle_A": [{"Ti": -0.22}, {"Sb": -0.06}], "moment_within_spheres_of_topmost_atoms_μB": [{"Ti": 0.27, "Fe": 1.86}, {"Ti": 0.57, "Fe": 2.52}], "their_moment_within_spheres_in_the_crystal_μB": [{"Ti": 0.43, "Fe": 1.93}, {"Ti": 0.67, "Fe": 1.93}]}, "structure": {"cell": {"a": 4.254, "c": 21.157}, "sites": [["Ti", "3a", 0, 0, 0], ["Ti", "3a", 0, 0, 0.4957], ["Fe", "3a", 0, 0, 0.1232], ["Rh", "3a", 0, 0, 0.6246], ["Sb", "3a", 0, 0, 0.2437], ["Sb", "3a", 0, 0, 0.7498]], "relaxed_in": "r²SCAN", "starting_structure": "a calculated one, made by putting other elements into a structure from the Materials Project or the Crystallography Open Database and relaxing it with the learned potential PET-OMat", "slab": {"atoms": 12, "thickness_A": 14.1, "surface_cell": {"a": 4.25, "b": 4.25, "gamma": 120.0}}}, "ground_state": {"method": "r²SCAN", "program": "dft", "energy_above_hull_meV_per_atom": 21, "magnetic_order": "antiferromagnetic"}, "run_times": {"this_property": ["The learned potential PET-OMat, first guess at the structure, which DFT may not use (12 atoms): 8 s on 4 vCPUs (Intel Xeon).", "The learned potential PET-OMat, screening and relaxations of candidate slabs, 3 runs (at most 96 atoms): from 48 s (1 face) to 2.6 min (12 faces) on 16 vCPUs (AMD EPYC), summing to 4.7 min.", "r²SCAN relaxation in a fixed cell, 4 runs (spin-polarised, cell with vacuum): from 27 s (12 atoms, 81 k-points, 4 steps) to 21 min (72 atoms, 15 k-points, 6 steps) on 16 vCPUs (Intel Xeon), summing to 28 min.", "r²SCAN single point, 8 runs (spin-polarised): from 45 s (12 atoms, 845 k-points) to 17 min (72 atoms, 28 k-points, cell with vacuum) on 16 vCPUs, summing to 40 min.", "Together these used 20 vCPU-hours.", "These runs were for 4 cuts of its faces together."]}}